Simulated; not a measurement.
{"material": "PtGe on 6H-SiC(000-1)", "family": "contacts to silicon carbide", "design": {"semiconductor": "6H-SiC", "face": "(000-1)", "contact": "PtGe"}, "name": "PtGe on 6H-SiC(000-1)", "semiconductor": "6H-SiC", "semiconductor_face": "(000-1)", "contact": "PtGe", "contact_structure": "MnP type", "contact_space_group": "Pnma", "spin": "none, so any magnetic order is left out", "terminating_element": null, "segregated_element": null, "method": "Periodic cells of alternating semiconductor and contact, each with two interfaces and its own orientation of the contact, which takes the strain. The learned potential PET-MAD chose each cell's endings and arrangement. Our DFT code then relaxed all but the semiconductor's middle in r²SCAN (PAW, 480 eV). A barrier joins r²SCAN's Fermi level to the bulk's HSE06 band edges through the electrostatic potential in that middle, with spin–orbit coupling in the valence edge. It is the named face's, and the interface energy is the mean of that face's and the opposite one's. The interface energy is against the bulk semiconductor and the strained contact, whose strain energy is the learned potential's, at the chemical potentials given, which are in the middle of any range that is left free, and against the pure element for any added atoms. That with no reservoir has each cell at the potentials that favour it least, of those that the two crystals allow. A relaxation has settled once its forces are under 0.12 eV/Å and the next step promises under 0.03 eV, or once they are under 0.35 eV/Å and two steps have gained under 0.03 eV.", "check_against_measurements": {"summary": "This method failed its comparison with measurements on such contacts. Against 8 published barriers of cleanly laid or reacted contacts on bare 6H-SiC, it was 0.39 eV off (root mean square), and 0.18 eV too high on average. Seven more, on oxygen-covered 3C-SiC, were 0.71 eV too low. Over all 15, the difference between two contacts was 0.51 eV off, which is worse than the 0.41 eV of predicting none, and had the right sign in only 12 of 23 pairs that differ by 0.2 eV or more. Most compounds, and interface energies, are unchecked. The calculated gaps are 0.11 to 0.14 eV under the measured ones in Hara's thesis (Kyoto University). So these values are this method's, and aren't known to be a real contact's.", "properties": {}}, "notes": ["on this polar face the barrier is rough, as the potential's slope in the semiconductor's middle is followed in a straight line to the face", "every interface is clean and at 0 K; the search lets the outer 3 to 4 Å of each crystal mix, which for a reactive metal can take up most or all of the contact, as that may be only 11 Å thick", "the search is short and can miss the lowest arrangement, and the barriers have no image lowering or band bending", "the k-mesh is shifted to leave out the zone's centre, so states at a band's very edge aren't sampled; a negative barrier means that the Fermi level lies in the band, and its size is rough", "VASP supplied the band edges' small steps from the k-mesh to the true extrema, and the spin–orbit shift", "the search could add or remove outer atoms, so the element that meets the contact needn't be the one that usually ends this face"], "electron_barrier_eV": 1.2, "hole_barrier_eV": 1.71, "hse06_band_gap_eV": 2.91, "interface_energy_J_per_m2": 1.25, "interface_energy_with_no_reservoir_J_per_m2": 1.95, "values_are": "means over the cells", "cells_without_a_result": 0, "barrier_standard_error_eV": 0.43, "barrier_standard_error_is": "from these cells' scatter", "chemical_potentials_against_the_elements_eV": {"Si": -0.36, "C": -0.36, "Pt": -0.47, "Ge": -0.47}, "cells": [{"contact_face": "(100)", "contact_strains_percent": [0.5, -4.3], "area_angstrom2": 65.6, "formula": "C63Ge30Pt36Si72", "electron_barrier_eV": 0.77, "hole_barrier_eV": 2.14, "interface_energy_J_per_m2": 1.18, "rough_electron_barrier_at_the_opposite_face_eV": 1.58, "k_mesh": [4, 4, 1], "largest_force_eV_per_angstrom": 0.095, "relaxation_settled": true, "thickest_mixed_layer_angstrom": 0.0, "contact_atoms": 66, "contact_atoms_over_3.6_angstrom_from_the_semiconductors": 48, "structure_from_the_learned_potential": {"lattice_angstrom": [[6.153, 0.0, 0.0], [0.0, 10.658, 0.0], [-1.317, -2.2, 38.871]], "species": ["Pt", "Pt", "Pt", "Pt", "Pt", "Pt", "Ge", "Ge", "Ge", "Ge", "Ge", "Ge", "Pt", "Pt", "Pt", "Pt", "Pt", "Pt", "Si", "Si", "Si", "Si", "Si", "Si", "Si", "Si", "C", "C", "C", "C", "C", "C", "C", "Si", "Si", "Si", "Si", "Si", "Si", "Si", "Si", "C", "C", "C", "C", "C", "C", "C", "C", "Si", "Si", "Si", "Si", "Si", "Si", "Si", "Si", "C", "C", "C", "C", "C", "C", "C", "C", "Si", "Si", "Si", "Si", "Si", "Si", "Si", "Si", "C", "C", "C", "C", "C", "C", "C", "C", "Si", "Si", "Si", "Si", "Si", "Si", "Si", "Si", "C", "C", "C", "C", "C", "C", "C", "C", "Si", "Si", "Si", "Si", "Si", "Si", "Si", "Si", "C", "C", "C", "C", "C", "C", "C", "C", "Si", "Si", "Si", "Si", "Si", "Si", "Si", "Si", "C", "C", "C", "C", "C", "C", "C", "C", "Si", "Si", "Si", "Si", "Si", "Si", "Si", "Si", "C", "C", "C", "C", "C", "C", "C", "C", "Si", "Si", "Si", "Si", "Si", "Si", "Si", "Si", "Pt", "Pt", "Pt", "Pt", "Pt", "Pt", "Ge", "Ge", "Ge", "Ge", "Ge", "Ge", "Pt", "Pt", "Pt", "Pt", "Pt", "Pt", "Ge", "Ge", "Ge", "Ge", "Ge", "Ge", "Pt", "Pt", "Pt", "Pt", "Pt", "Pt", "Ge", "Ge", "Ge", "Ge", "Ge", "Ge", "Pt", "Pt", "Pt", "Pt", "Pt", "Pt", "Ge", "Ge", "Ge", "Ge", "Ge", "Ge"], "cartesian_positions_angstrom": [[0.914, 3.79, -15.606], [4.659, 1.996, -15.54], [4.612, 9.094, -15.508], [4.622, 5.586, -15.55], [0.86, 0.18, -15.442], [0.793, 7.377, -15.388], [2.274, 5.627, -14.448], [2.258, 1.962, -14.402], [2.24, 9.096, -14.304], [5.58, 3.88, -13.547], [5.775, 0.315, -13.294], [5.476, 7.457, -13.244], [1.719, 3.878, -12.776], [4.147, 2.095, -12.738], [4.065, 9.413, -12.676], [4.064, 5.506, -12.683], [1.719, 7.302, -12.489], [1.576, 1.004, -11.777], [5.824, 1.977, -10.806], [3.294, 1.964, -10.53], [1.534, 4.456, -10.484], [4.55, 4.655, -10.475], [2.995, 7.232, -10.418], [0.137, 7.246, -10.414], [4.576, 9.789, -10.391], [1.534, 10.125, -10.003], [6.078, 3.635, -9.897], [4.64, 6.413, -9.808], [0.018, 8.998, -9.738], [3.087, 3.645, -9.755], [4.643, 0.914, -9.743], [1.55, 6.22, -9.726], [3.029, 8.982, -9.686], [6.132, 3.551, -7.967], [4.625, 6.26, -7.895], [3.078, 3.568, -7.89], [4.633, 0.903, -7.862], [1.544, 0.785, -7.892], [1.541, 6.219, -7.857], [6.142, 8.893, -7.841], [3.082, 8.891, -7.818], [1.524, 2.636, -7.343], [6.147, 5.32, -7.282], [4.616, 2.676, -7.27], [3.091, 5.342, -7.258], [1.531, 7.998, -7.228], [4.617, 8.0, -7.219], [3.109, 0.005, -7.205], [6.137, 10.655, -7.202], [6.152, 5.323, -5.371], [1.536, 7.994, -5.339], [-0.001, 0.004, -5.328], [1.532, 2.656, -5.394], [3.082, 5.332, -5.36], [4.618, 7.993, -5.334], [3.084, 10.666, -5.33], [4.618, 2.672, -5.366], [4.62, 6.212, -4.719], [6.153, 8.883, -4.706], [4.618, 0.9, -4.708], [6.158, 3.55, -4.735], [1.537, 6.213, -4.725], [3.077, 8.883, -4.71], [1.54, 0.894, -4.719], [3.07, 3.55, -4.74], [4.615, 6.217, -2.831], [6.153, 8.882, -2.831], [4.615, 0.888, -2.831], [6.153, 3.553, -2.831], [1.538, 6.217, -2.831], [3.077, 8.882, -2.831], [1.538, 0.888, -2.831], [3.077, 3.553, -2.831], [3.077, 7.105, -2.204], [4.615, 9.77, -2.204], [3.077, 1.776, -2.204], [4.615, 4.441, -2.204], [6.153, 7.105, -2.204], [1.538, 9.77, -2.204], [6.153, 1.776, -2.204], [1.538, 4.441, -2.204], [3.077, 7.105, -0.317], [4.615, 9.77, -0.317], [3.077, 1.776, -0.317], [4.615, 4.441, -0.317], [6.153, 7.105, -0.317], [1.538, 9.77, -0.317], [6.153, 1.776, -0.317], [1.538, 4.441, -0.317], [6.153, 5.329, 0.307], [1.538, 7.993, 0.307], [0.0, 0.0, 0.307], [1.538, 2.664, 0.307], [3.077, 5.329, 0.307], [4.615, 7.993, 0.307], [3.077, 10.658, 0.307], [4.615, 2.664, 0.307], [6.153, 5.329, 2.2], [1.538, 7.993, 2.2], [0.0, 0.0, 2.2], [1.538, 2.664, 2.2], [3.077, 5.329, 2.2], [4.615, 7.993, 2.2], [3.077, 10.658, 2.2], [4.615, 2.664, 2.2], [3.077, 7.105, 2.831], [4.615, 9.77, 2.831], [3.077, 1.776, 2.831], [4.615, 4.441, 2.831], [6.153, 7.105, 2.831], [1.538, 9.77, 2.831], [6.153, 1.776, 2.831], [1.538, 4.441, 2.831], [3.078, 7.11, 4.701], [4.616, 9.777, 4.73], [3.075, 1.779, 4.724], [4.613, 4.428, 4.717], [6.146, 7.102, 4.713], [1.544, 9.76, 4.718], [6.151, 1.769, 4.705], [1.544, 4.444, 4.718], [4.595, 6.207, 5.324], [6.156, 8.877, 5.358], [4.614, 0.904, 5.376], [6.164, 3.533, 5.324], [1.548, 6.236, 5.331], [3.085, 8.874, 5.363], [1.533, 0.882, 5.333], [3.071, 3.55, 5.386], [1.528, 0.878, 7.202], [0.028, 3.538, 7.198], [4.591, 6.184, 7.198], [1.544, 6.244, 7.211], [-0.001, 8.867, 7.244], [3.097, 8.871, 7.26], [4.606, 0.923, 7.283], [3.064, 3.556, 7.296], [0.004, 5.315, 7.687], [3.08, 0.002, 7.831], [6.124, 10.653, 7.858], [4.633, 7.948, 7.866], [4.642, 2.724, 7.912], [1.525, 2.627, 7.918], [3.046, 5.334, 7.919], [1.541, 8.015, 7.932], [0.152, 5.466, 9.537], [2.662, 0.006, 9.661], [4.958, 7.448, 9.657], [0.202, 10.624, 9.709], [4.916, 3.216, 9.734], [2.514, 5.346, 9.784], [1.63, 2.192, 9.818], [1.685, 8.428, 9.835], [3.093, 3.486, 11.146], [3.195, 7.126, 11.164], [5.785, 1.665, 11.233], [5.854, 8.895, 11.246], [5.388, 5.036, 11.704], [3.511, 10.512, 11.803], [0.876, 6.871, 12.459], [0.969, 3.462, 12.57], [1.155, 10.548, 12.635], [4.1, 1.679, 13.317], [4.085, 8.665, 13.316], [3.918, 5.153, 13.549], [2.574, 6.989, 14.35], [0.26, 8.693, 14.282], [0.285, 1.629, 14.324], [2.626, 3.316, 14.473], [0.264, 5.144, 14.541], [2.734, 10.494, 14.593], [5.019, 6.962, 15.565], [5.087, 10.484, 15.554], [5.023, 3.346, 15.616], [1.908, 8.692, 16.272], [1.914, 1.588, 16.335], [1.943, 5.156, 16.345], [3.333, 6.949, 17.404], [3.346, 10.461, 17.445], [3.324, 3.362, 17.466], [5.728, 8.719, 17.412], [5.719, 1.577, 17.436], [5.694, 5.152, 17.471], [0.955, 6.936, 18.527], [0.971, 10.463, 18.553], [0.944, 3.371, 18.556], [4.039, 8.694, 19.293], [4.022, 1.583, 19.312], [4.02, 5.161, 19.312], [2.615, 6.936, 20.39], [2.62, 10.458, 20.421], [2.621, 3.379, 20.411], [0.236, 8.672, 20.433], [0.243, 1.598, 20.402], [0.248, 5.162, 20.442], [4.982, 6.905, 21.543], [5.02, 10.446, 21.512], [5.011, 3.396, 21.522], [1.924, 8.668, 22.311], [1.965, 1.578, 22.269], [1.894, 5.172, 22.311]]}, "structure_relaxed_in_r2scan": {"lattice_angstrom": [[6.153, 0.0, 0.0], [0.0, 10.658, 0.0], [-1.401, -2.299, 38.815]], "species": ["Pt", "Pt", "Pt", "Pt", "Pt", "Pt", "Ge", "Ge", "Ge", "Ge", "Ge", "Ge", "Pt", "Pt", "Pt", "Pt", "Pt", "Pt", "Si", "Si", "Si", "Si", "Si", "Si", "Si", "Si", "C", "C", "C", "C", "C", "C", "C", "Si", "Si", "Si", "Si", "Si", "Si", "Si", "Si", "C", "C", "C", "C", "C", "C", "C", "C", "Si", "Si", "Si", "Si", "Si", "Si", "Si", "Si", "C", "C", "C", "C", "C", "C", "C", "C", "Si", "Si", "Si", "Si", "Si", "Si", "Si", "Si", "C", "C", "C", "C", "C", "C", "C", "C", "Si", "Si", "Si", "Si", "Si", "Si", "Si", "Si", "C", "C", "C", "C", "C", "C", "C", "C", "Si", "Si", "Si", "Si", "Si", "Si", "Si", "Si", "C", "C", "C", "C", "C", "C", "C", "C", "Si", "Si", "Si", "Si", "Si", "Si", "Si", "Si", "C", "C", "C", "C", "C", "C", "C", "C", "Si", "Si", "Si", "Si", "Si", "Si", "Si", "Si", "C", "C", "C", "C", "C", "C", "C", "C", "Si", "Si", "Si", "Si", "Si", "Si", "Si", "Si", "Pt", "Pt", "Pt", "Pt", "Pt", "Pt", "Ge", "Ge", "Ge", "Ge", "Ge", "Ge", "Pt", "Pt", "Pt", "Pt", "Pt", "Pt", "Ge", "Ge", "Ge", "Ge", "Ge", "Ge", "Pt", "Pt", "Pt", "Pt", "Pt", "Pt", "Ge", "Ge", "Ge", "Ge", "Ge", "Ge", "Pt", "Pt", "Pt", "Pt", "Pt", "Pt", "Ge", "Ge", "Ge", "Ge", "Ge", "Ge"], "cartesian_positions_angstrom": [[1.022, 3.89, -15.637], [4.727, 2.08, -15.569], [4.665, 9.173, -15.494], [4.699, 5.688, -15.572], [0.915, 0.27, -15.324], [0.878, 7.462, -15.363], [2.351, 5.699, -14.409], [2.343, 2.079, -14.409], [2.284, 9.211, -14.2], [5.671, 3.926, -13.601], [5.692, 0.348, -13.279], [5.573, 7.404, -13.254], [1.755, 3.937, -12.766], [4.197, 2.203, -12.752], [4.163, 9.318, -12.657], [4.134, 5.476, -12.696], [1.852, 7.387, -12.522], [1.593, 0.994, -11.829], [5.848, 1.994, -10.82], [3.324, 1.976, -10.577], [1.536, 4.456, -10.468], [4.555, 4.646, -10.472], [3.008, 7.267, -10.415], [0.128, 7.265, -10.4], [4.581, 9.796, -10.369], [1.542, 10.139, -10.02], [6.088, 3.637, -9.882], [4.638, 6.417, -9.809], [0.03, 9.016, -9.727], [3.085, 3.636, -9.755], [4.651, 0.921, -9.754], [1.555, 6.231, -9.752], [3.032, 9.004, -9.659], [6.129, 3.546, -7.961], [4.62, 6.259, -7.894], [3.077, 3.554, -7.894], [4.632, 0.896, -7.866], [1.543, 0.782, -7.887], [1.538, 6.216, -7.871], [6.141, 8.898, -7.834], [3.082, 8.895, -7.803], [1.523, 2.631, -7.337], [6.147, 5.32, -7.281], [4.614, 2.668, -7.262], [3.085, 5.335, -7.262], [1.529, 7.994, -7.225], [4.618, 7.997, -7.209], [3.107, 0.005, -7.191], [6.137, 10.654, -7.19], [6.148, 5.321, -5.373], [1.533, 7.987, -5.341], [-0.006, 0.001, -5.325], [1.529, 2.649, -5.394], [3.08, 5.329, -5.364], [4.615, 7.992, -5.33], [3.086, 10.664, -5.325], [4.616, 2.668, -5.366], [4.616, 6.213, -4.716], [6.154, 8.88, -4.702], [4.617, 0.9, -4.7], [6.157, 3.55, -4.732], [1.535, 6.209, -4.722], [3.072, 8.88, -4.705], [1.538, 0.889, -4.713], [3.068, 3.548, -4.738], [4.615, 6.217, -2.831], [6.153, 8.882, -2.831], [4.615, 0.888, -2.831], [6.153, 3.553, -2.831], [1.538, 6.217, -2.831], [3.077, 8.882, -2.831], [1.538, 0.888, -2.831], [3.077, 3.553, -2.831], [3.077, 7.105, -2.204], [4.615, 9.77, -2.204], [3.077, 1.776, -2.204], [4.615, 4.441, -2.204], [6.153, 7.105, -2.204], [1.538, 9.77, -2.204], [6.153, 1.776, -2.204], [1.538, 4.441, -2.204], [3.077, 7.105, -0.317], [4.615, 9.77, -0.317], [3.077, 1.776, -0.317], [4.615, 4.441, -0.317], [6.153, 7.105, -0.317], [1.538, 9.77, -0.317], [6.153, 1.776, -0.317], [1.538, 4.441, -0.317], [6.153, 5.329, 0.307], [1.538, 7.993, 0.307], [0.0, 0.0, 0.307], [1.538, 2.664, 0.307], [3.077, 5.329, 0.307], [4.615, 7.993, 0.307], [3.077, 10.658, 0.307], [4.615, 2.664, 0.307], [6.153, 5.329, 2.2], [1.538, 7.993, 2.2], [0.0, 0.0, 2.2], [1.538, 2.664, 2.2], [3.077, 5.329, 2.2], [4.615, 7.993, 2.2], [3.077, 10.658, 2.2], [4.615, 2.664, 2.2], [3.077, 7.105, 2.831], [4.615, 9.77, 2.831], [3.077, 1.776, 2.831], [4.615, 4.441, 2.831], [6.153, 7.105, 2.831], [1.538, 9.77, 2.831], [6.153, 1.776, 2.831], [1.538, 4.441, 2.831], [3.079, 7.108, 4.701], [4.617, 9.777, 4.73], [3.077, 1.782, 4.724], [4.612, 4.43, 4.718], [6.148, 7.101, 4.712], [1.545, 9.76, 4.717], [6.148, 1.772, 4.706], [1.542, 4.443, 4.72], [4.598, 6.208, 5.324], [6.158, 8.875, 5.351], [4.613, 0.903, 5.376], [6.162, 3.535, 5.329], [1.546, 6.233, 5.335], [3.086, 8.872, 5.36], [1.533, 0.882, 5.326], [3.071, 3.552, 5.386], [1.53, 0.878, 7.193], [0.027, 3.535, 7.205], [4.594, 6.184, 7.196], [1.541, 6.243, 7.214], [0.005, 8.868, 7.233], [3.104, 8.868, 7.257], [4.606, 0.92, 7.284], [3.064, 3.555, 7.297], [-0.002, 5.307, 7.708], [3.078, -0.002, 7.825], [6.125, 10.65, 7.851], [4.644, 7.949, 7.863], [4.645, 2.721, 7.923], [1.527, 2.618, 7.918], [3.048, 5.336, 7.906], [1.547, 8.022, 7.922], [0.19, 5.517, 9.546], [2.644, 0.0, 9.647], [4.982, 7.48, 9.66], [0.203, 10.599, 9.699], [4.876, 3.132, 9.771], [2.545, 5.386, 9.77], [1.633, 2.196, 9.821], [1.671, 8.409, 9.844], [3.054, 3.53, 11.124], [3.211, 7.162, 11.14], [5.812, 1.612, 11.233], [5.871, 8.894, 11.268], [5.403, 5.015, 11.628], [3.513, 10.484, 11.764], [0.852, 6.83, 12.484], [0.959, 3.475, 12.58], [1.169, 10.539, 12.644], [4.103, 1.645, 13.286], [4.111, 8.657, 13.288], [3.859, 5.12, 13.43], [2.582, 6.982, 14.293], [0.267, 8.668, 14.318], [0.278, 1.648, 14.336], [2.636, 3.276, 14.466], [0.242, 5.12, 14.545], [2.714, 10.454, 14.566], [4.99, 6.938, 15.531], [5.101, 10.482, 15.525], [5.007, 3.334, 15.594], [1.934, 8.682, 16.25], [1.926, 1.563, 16.298], [1.98, 5.142, 16.31], [3.338, 6.947, 17.409], [3.374, 10.461, 17.394], [3.336, 3.315, 17.446], [5.756, 8.728, 17.385], [5.748, 1.555, 17.42], [5.718, 5.146, 17.402], [0.961, 6.921, 18.503], [0.988, 10.462, 18.53], [0.948, 3.381, 18.534], [4.082, 8.69, 19.257], [4.051, 1.581, 19.284], [4.055, 5.158, 19.251], [2.655, 6.929, 20.338], [2.661, 10.441, 20.337], [2.65, 3.403, 20.342], [0.281, 8.652, 20.374], [0.269, 1.606, 20.361], [0.272, 5.192, 20.392], [5.007, 6.924, 21.559], [5.064, 10.412, 21.499], [5.038, 3.423, 21.493], [1.904, 8.647, 22.289], [1.983, 1.581, 22.211], [1.861, 5.171, 22.294]]}}, {"contact_face": "(001)", "contact_strains_percent": [6.6, -4.3], "area_angstrom2": 65.6, "formula": "C64Ge30Pt37Si70", "electron_barrier_eV": 1.63, "hole_barrier_eV": 1.28, "interface_energy_J_per_m2": 1.32, "rough_electron_barrier_at_the_opposite_face_eV": 1.3, "k_mesh": [4, 4, 1], "largest_force_eV_per_angstrom": 0.097, "relaxation_settled": true, "thickest_mixed_layer_angstrom": 0.0, "contact_atoms": 67, "contact_atoms_over_3.6_angstrom_from_the_semiconductors": 47, "structure_from_the_learned_potential": {"lattice_angstrom": [[6.153, 0.0, 0.0], [0.0, 10.658, 0.0], [-3.209, 1.644, 38.919]], "species": ["Pt", "Pt", "Pt", "Ge", "Ge", "Ge", "Ge", "Ge", "Ge", "Pt", "Pt", "Pt", "Pt", "Pt", "Pt", "Pt", "Si", "Si", "Si", "Si", "Si", "Si", "Si", "Si", "C", "C", "C", "C", "C", "C", "C", "C", "Si", "Si", "Si", "Si", "Si", "Si", "Si", "Si", "C", "C", "C", "C", "C", "C", "C", "C", "Si", "Si", "Si", "Si", "Si", "Si", "Si", "Si", "C", "C", "C", "C", "C", "C", "C", "C", "Si", "Si", "Si", "Si", "Si", "Si", "Si", "Si", "C", "C", "C", "C", "C", "C", "C", "C", "Si", "Si", "Si", "Si", "Si", "Si", "Si", "Si", "C", "C", "C", "C", "C", "C", "C", "C", "Si", "Si", "Si", "Si", "Si", "Si", "Si", "Si", "C", "C", "C", "C", "C", "C", "C", "C", "Si", "Si", "Si", "Si", "Si", "Si", "Si", "Si", "C", "C", "C", "C", "C", "C", "C", "C", "Si", "Si", "Si", "Si", "Si", "Si", "Si", "Si", "C", "C", "C", "C", "C", "C", "C", "C", "Si", "Si", "Si", "Si", "Si", "Si", "Pt", "Pt", "Pt", "Pt", "Pt", "Pt", "Ge", "Ge", "Ge", "Ge", "Ge", "Ge", "Pt", "Pt", "Pt", "Pt", "Pt", "Pt", "Ge", "Ge", "Ge", "Ge", "Ge", "Ge", "Pt", "Pt", "Pt", "Pt", "Pt", "Pt", "Ge", "Ge", "Ge", "Ge", "Ge", "Ge", "Pt", "Pt", "Pt", "Pt", "Pt", "Pt", "Ge", "Ge", "Ge", "Ge", "Ge", "Ge", "Pt", "Pt", "Pt"], "cartesian_positions_angstrom": [[5.618, 9.108, -15.422], [5.71, 2.127, -15.367], [5.868, 5.43, -15.369], [4.046, 7.126, -14.827], [3.761, 3.699, -14.727], [3.79, 0.234, -14.679], [1.474, 5.566, -13.475], [0.995, 9.202, -13.441], [0.854, 1.998, -13.243], [5.761, 7.101, -12.836], [2.777, 7.608, -12.803], [5.173, 4.463, -12.739], [4.82, 9.661, -12.68], [2.498, 3.61, -12.499], [4.744, 1.786, -12.44], [2.388, 0.255, -12.49], [6.12, 7.111, -10.503], [4.658, 4.464, -10.444], [3.048, 7.131, -10.451], [3.13, 1.766, -10.411], [1.562, 4.37, -10.392], [4.627, 9.769, -10.381], [6.032, 1.784, -10.369], [1.585, 9.835, -10.392], [1.513, 6.189, -9.858], [0.049, 8.889, -9.81], [1.501, 0.95, -9.784], [4.588, 6.245, -9.8], [3.132, 3.549, -9.745], [0.006, 3.549, -9.741], [3.078, 8.892, -9.745], [4.588, 0.847, -9.648], [1.53, 6.21, -7.923], [4.607, 6.228, -7.903], [0.018, 8.882, -7.895], [1.528, 0.905, -7.863], [3.091, 3.552, -7.855], [0.002, 3.554, -7.856], [3.075, 8.882, -7.862], [4.606, 0.877, -7.804], [3.072, 5.337, -7.27], [6.147, 5.338, -7.27], [4.625, 8.001, -7.266], [1.54, 7.98, -7.267], [1.545, 2.674, -7.239], [0.008, 10.651, -7.238], [3.054, 10.656, -7.229], [4.622, 2.664, -7.224], [6.153, 5.335, -5.364], [1.538, 7.986, -5.362], [0.005, -0.005, -5.345], [1.541, 2.667, -5.344], [3.076, 5.335, -5.364], [4.62, 7.996, -5.363], [3.069, 10.656, -5.34], [4.618, 2.669, -5.339], [4.615, 6.22, -4.728], [6.158, 8.878, -4.722], [4.615, 0.887, -4.718], [6.156, 3.559, -4.719], [1.538, 6.215, -4.725], [3.076, 8.876, -4.724], [1.536, 0.89, -4.713], [3.078, 3.558, -4.719], [4.615, 6.217, -2.831], [6.153, 8.882, -2.831], [4.615, 0.888, -2.831], [6.153, 3.553, -2.831], [1.538, 6.217, -2.831], [3.077, 8.882, -2.831], [1.538, 0.888, -2.831], [3.077, 3.553, -2.831], [3.077, 7.105, -2.204], [4.615, 9.77, -2.204], [3.077, 1.776, -2.204], [4.615, 4.441, -2.204], [6.153, 7.105, -2.204], [1.538, 9.77, -2.204], [6.153, 1.776, -2.204], [1.538, 4.441, -2.204], [3.077, 7.105, -0.317], [4.615, 9.77, -0.317], [3.077, 1.776, -0.317], [4.615, 4.441, -0.317], [6.153, 7.105, -0.317], [1.538, 9.77, -0.317], [6.153, 1.776, -0.317], [1.538, 4.441, -0.317], [6.153, 5.329, 0.307], [1.538, 7.993, 0.307], [0.0, 0.0, 0.307], [1.538, 2.664, 0.307], [3.077, 5.329, 0.307], [4.615, 7.993, 0.307], [3.077, 10.658, 0.307], [4.615, 2.664, 0.307], [6.153, 5.329, 2.2], [1.538, 7.993, 2.2], [0.0, 0.0, 2.2], [1.538, 2.664, 2.2], [3.077, 5.329, 2.2], [4.615, 7.993, 2.2], [3.077, 10.658, 2.2], [4.615, 2.664, 2.2], [3.077, 7.105, 2.831], [4.615, 9.77, 2.831], [3.077, 1.776, 2.831], [4.615, 4.441, 2.831], [6.153, 7.105, 2.831], [1.538, 9.77, 2.831], [6.153, 1.776, 2.831], [1.538, 4.441, 2.831], [3.068, 7.098, 4.716], [4.616, 9.775, 4.707], [3.088, 1.772, 4.721], [4.615, 4.436, 4.737], [6.15, 7.104, 4.727], [1.533, 9.767, 4.704], [6.161, 1.776, 4.717], [1.532, 4.439, 4.74], [4.606, 6.22, 5.36], [6.146, 8.881, 5.34], [4.634, 0.89, 5.337], [6.15, 3.542, 5.387], [1.534, 6.219, 5.378], [3.076, 8.876, 5.301], [1.546, 0.883, 5.315], [3.074, 3.55, 5.371], [3.08, 8.904, 7.169], [1.561, 0.842, 7.196], [4.596, 6.232, 7.255], [4.643, 0.86, 7.238], [3.059, 3.536, 7.273], [6.142, 8.905, 7.23], [1.528, 6.231, 7.292], [6.142, 3.518, 7.306], [3.11, 10.649, 7.765], [6.144, 5.324, 7.863], [0.04, -0.004, 7.859], [1.544, 8.034, 7.833], [1.543, 2.604, 7.874], [4.587, 8.02, 7.869], [3.053, 5.328, 7.903], [4.577, 2.636, 7.906], [1.632, 8.52, 9.641], [1.662, 2.106, 9.697], [5.734, 5.31, 9.7], [4.436, 8.486, 9.716], [4.336, 2.259, 9.762], [3.392, 5.365, 9.776], [3.338, 10.694, 9.912], [0.334, -0.064, 10.019], [6.101, 3.242, 10.938], [6.123, 7.339, 10.936], [2.908, 7.19, 11.176], [2.815, 3.626, 11.256], [0.824, 5.295, 12.183], [0.654, 9.262, 12.328], [3.535, 0.093, 12.418], [0.516, 1.276, 12.315], [4.568, 3.376, 13.119], [4.657, 7.172, 13.114], [2.423, 1.911, 13.733], [2.689, 8.795, 13.683], [2.777, 5.463, 13.712], [5.646, 5.201, 14.481], [5.661, 8.984, 14.54], [5.122, 1.111, 14.189], [1.404, 3.674, 15.122], [1.354, 7.104, 15.103], [1.41, 0.029, 15.094], [3.714, 5.392, 16.098], [3.682, 8.939, 16.07], [3.657, 1.832, 16.116], [5.64, 3.43, 16.8], [5.628, 7.071, 16.77], [5.607, 10.698, 16.827], [2.562, 3.672, 17.483], [2.528, 7.2, 17.461], [2.501, 0.055, 17.481], [0.607, 5.307, 18.124], [0.561, 8.889, 18.161], [0.593, 1.754, 18.24], [4.469, 3.499, 19.135], [4.445, 7.114, 19.097], [4.398, 10.628, 19.102], [2.517, 5.435, 19.804], [2.446, 8.952, 19.836], [2.494, 1.863, 19.842], [5.606, 5.304, 20.432], [5.528, 8.881, 20.492], [5.483, 1.644, 20.549], [1.394, 3.636, 21.179], [1.384, 7.142, 21.219], [1.288, 0.054, 21.194], [3.753, 5.353, 22.111], [3.662, 8.944, 22.199], [3.64, 1.886, 22.268], [5.631, 3.527, 22.715], [5.603, 7.115, 22.796], [5.58, 10.542, 22.968]]}, "structure_relaxed_in_r2scan": {"lattice_angstrom": [[6.153, 0.0, 0.0], [0.0, 10.658, 0.0], [-2.674, 1.63, 38.993]], "species": ["Pt", "Pt", "Pt", "Ge", "Ge", "Ge", "Ge", "Ge", "Ge", "Pt", "Pt", "Pt", "Pt", "Pt", "Pt", "Pt", "Si", "Si", "Si", "Si", "Si", "Si", "Si", "Si", "C", "C", "C", "C", "C", "C", "C", "C", "Si", "Si", "Si", "Si", "Si", "Si", "Si", "Si", "C", "C", "C", "C", "C", "C", "C", "C", "Si", "Si", "Si", "Si", "Si", "Si", "Si", "Si", "C", "C", "C", "C", "C", "C", "C", "C", "Si", "Si", "Si", "Si", "Si", "Si", "Si", "Si", "C", "C", "C", "C", "C", "C", "C", "C", "Si", "Si", "Si", "Si", "Si", "Si", "Si", "Si", "C", "C", "C", "C", "C", "C", "C", "C", "Si", "Si", "Si", "Si", "Si", "Si", "Si", "Si", "C", "C", "C", "C", "C", "C", "C", "C", "Si", "Si", "Si", "Si", "Si", "Si", "Si", "Si", "C", "C", "C", "C", "C", "C", "C", "C", "Si", "Si", "Si", "Si", "Si", "Si", "Si", "Si", "C", "C", "C", "C", "C", "C", "C", "C", "Si", "Si", "Si", "Si", "Si", "Si", "Pt", "Pt", "Pt", "Pt", "Pt", "Pt", "Ge", "Ge", "Ge", "Ge", "Ge", "Ge", "Pt", "Pt", "Pt", "Pt", "Pt", "Pt", "Ge", "Ge", "Ge", "Ge", "Ge", "Ge", "Pt", "Pt", "Pt", "Pt", "Pt", "Pt", "Ge", "Ge", "Ge", "Ge", "Ge", "Ge", "Pt", "Pt", "Pt", "Pt", "Pt", "Pt", "Ge", "Ge", "Ge", "Ge", "Ge", "Ge", "Pt", "Pt", "Pt"], "cartesian_positions_angstrom": [[5.303, 9.024, -15.491], [5.562, 1.979, -15.174], [5.4, 5.49, -15.441], [3.586, 7.202, -14.884], [3.546, 3.684, -14.732], [3.56, 0.196, -14.762], [1.057, 5.578, -13.63], [0.747, 8.984, -13.56], [0.32, 1.988, -12.744], [5.426, 7.117, -12.768], [2.526, 7.374, -12.74], [4.968, 4.4, -12.76], [4.591, 9.699, -12.756], [2.089, 3.736, -12.576], [3.951, 1.801, -12.791], [1.991, 0.017, -12.525], [6.073, 7.108, -10.47], [4.638, 4.445, -10.433], [3.034, 7.108, -10.403], [3.15, 1.783, -10.445], [1.538, 4.392, -10.376], [4.612, 9.765, -10.431], [6.182, 1.781, -10.339], [1.554, 9.798, -10.37], [1.48, 6.196, -9.835], [0.016, 8.882, -9.801], [1.589, 0.915, -9.748], [4.569, 6.221, -9.766], [3.111, 3.548, -9.757], [-0.002, 3.548, -9.728], [3.076, 8.88, -9.754], [4.652, 0.87, -9.75], [1.515, 6.205, -7.903], [4.598, 6.216, -7.88], [0.014, 8.876, -7.894], [1.566, 0.895, -7.855], [3.086, 3.547, -7.867], [-0.002, 3.549, -7.855], [3.081, 8.879, -7.868], [4.631, 0.879, -7.866], [3.06, 5.328, -7.258], [6.139, 5.327, -7.25], [4.623, 7.993, -7.259], [1.542, 7.978, -7.261], [1.546, 2.667, -7.234], [0.021, 10.651, -7.254], [3.093, 10.653, -7.237], [4.619, 2.654, -7.235], [6.149, 5.331, -5.354], [1.539, 7.987, -5.36], [0.008, -0.005, -5.355], [1.542, 2.663, -5.344], [3.07, 5.329, -5.357], [4.618, 7.994, -5.359], [3.082, 10.653, -5.347], [4.616, 2.661, -5.346], [4.611, 6.219, -4.724], [6.157, 8.879, -4.723], [4.621, 0.884, -4.719], [6.154, 3.554, -4.72], [1.535, 6.216, -4.721], [3.077, 8.878, -4.723], [1.543, 0.886, -4.718], [3.079, 3.554, -4.718], [4.615, 6.217, -2.831], [6.153, 8.882, -2.831], [4.615, 0.888, -2.831], [6.153, 3.553, -2.831], [1.538, 6.217, -2.831], [3.077, 8.882, -2.831], [1.538, 0.888, -2.831], [3.077, 3.553, -2.831], [3.077, 7.105, -2.204], [4.615, 9.77, -2.204], [3.077, 1.776, -2.204], [4.615, 4.441, -2.204], [6.153, 7.105, -2.204], [1.538, 9.77, -2.204], [6.153, 1.776, -2.204], [1.538, 4.441, -2.204], [3.077, 7.105, -0.317], [4.615, 9.77, -0.317], [3.077, 1.776, -0.317], [4.615, 4.441, -0.317], [6.153, 7.105, -0.317], [1.538, 9.77, -0.317], [6.153, 1.776, -0.317], [1.538, 4.441, -0.317], [6.153, 5.329, 0.307], [1.538, 7.993, 0.307], [0.0, 0.0, 0.307], [1.538, 2.664, 0.307], [3.077, 5.329, 0.307], [4.615, 7.993, 0.307], [3.077, 10.658, 0.307], [4.615, 2.664, 0.307], [6.153, 5.329, 2.2], [1.538, 7.993, 2.2], [0.0, 0.0, 2.2], [1.538, 2.664, 2.2], [3.077, 5.329, 2.2], [4.615, 7.993, 2.2], [3.077, 10.658, 2.2], [4.615, 2.664, 2.2], [3.077, 7.105, 2.831], [4.615, 9.77, 2.831], [3.077, 1.776, 2.831], [4.615, 4.441, 2.831], [6.153, 7.105, 2.831], [1.538, 9.77, 2.831], [6.153, 1.776, 2.831], [1.538, 4.441, 2.831], [3.065, 7.099, 4.716], [4.617, 9.772, 4.709], [3.087, 1.776, 4.718], [4.613, 4.438, 4.736], [6.148, 7.102, 4.73], [1.532, 9.768, 4.707], [6.161, 1.779, 4.715], [1.53, 4.443, 4.74], [4.601, 6.22, 5.359], [6.145, 8.877, 5.349], [4.636, 0.889, 5.327], [6.149, 3.545, 5.383], [1.53, 6.22, 5.381], [3.072, 8.877, 5.299], [1.546, 0.884, 5.312], [3.072, 3.552, 5.364], [3.075, 8.903, 7.163], [1.565, 0.848, 7.19], [4.585, 6.225, 7.252], [4.639, 0.861, 7.221], [3.06, 3.53, 7.259], [6.14, 8.895, 7.248], [1.518, 6.222, 7.295], [6.137, 3.523, 7.298], [3.113, 10.648, 7.751], [6.129, 5.324, 7.87], [0.044, -0.002, 7.841], [1.551, 8.027, 7.848], [1.542, 2.607, 7.863], [4.568, 8.014, 7.871], [3.039, 5.314, 7.9], [4.579, 2.628, 7.893], [1.645, 8.476, 9.663], [1.612, 2.166, 9.68], [5.72, 5.342, 9.701], [4.367, 8.437, 9.72], [4.385, 2.23, 9.738], [3.389, 5.323, 9.763], [3.385, 10.68, 9.901], [0.403, -0.027, 10.002], [6.094, 3.284, 10.972], [6.095, 7.423, 10.952], [2.869, 7.095, 11.253], [2.876, 3.541, 11.243], [0.885, 5.352, 12.177], [0.674, 9.337, 12.365], [3.534, 0.084, 12.365], [0.661, 1.32, 12.325], [4.655, 3.349, 13.171], [4.609, 7.131, 13.154], [2.549, 1.927, 13.792], [2.675, 8.863, 13.745], [2.797, 5.272, 13.766], [5.749, 5.222, 14.517], [5.743, 8.872, 14.618], [5.185, 0.908, 14.119], [1.452, 3.604, 15.201], [1.495, 7.056, 15.118], [1.461, 0.062, 15.148], [3.812, 5.296, 16.13], [3.756, 8.902, 16.095], [3.882, 1.785, 16.115], [5.746, 3.597, 16.915], [5.794, 7.022, 16.865], [5.741, 10.646, 16.888], [2.696, 3.532, 17.527], [2.718, 7.09, 17.502], [2.681, 0.047, 17.518], [0.808, 5.327, 18.268], [0.74, 8.859, 18.173], [0.74, 1.778, 18.216], [4.596, 3.538, 19.216], [4.587, 7.095, 19.169], [4.548, 10.632, 19.162], [2.67, 5.314, 19.931], [2.598, 8.889, 19.844], [2.597, 1.823, 19.936], [5.712, 5.349, 20.539], [5.704, 8.872, 20.527], [5.645, 1.702, 20.521], [1.621, 3.571, 21.383], [1.518, 7.098, 21.259], [1.461, 0.013, 21.226], [3.914, 5.295, 22.314], [3.863, 8.905, 22.209], [3.889, 1.83, 22.346], [5.838, 3.537, 22.828], [5.747, 7.081, 22.888], [5.742, 10.667, 22.943]]}}], "notes_on_the_results": {"notes": ["the search could add or remove atoms at the chemical potentials given, as if from a reservoir, and the interface energy includes what that gained; had the two crystals been their only source, with pure elements left over, the same cells would give 1.95 J/m², or less if those elements reacted in turn"]}, "run_times": ["structure search with the learned potential PET-MAD, 2 runs (201 atoms): 1,122 to 1,582 s each on 16 vCPUs (AMD EPYC).", "r²SCAN relaxation in our DFT code, 2 runs (201 atoms): 288 to 523 s each on 16 vCPUs (AMD EPYC).", "r²SCAN single point in our DFT code (201 atoms): 2,471 s on 16 vCPUs (Intel Xeon).", "r²SCAN single point in our DFT code (201 atoms): 239 s on 16 vCPUs (AMD EPYC)."]}